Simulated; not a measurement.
{"fragment": "Ni(CO)", "formula": "NiCO", "covered_by": "Si*, 12 in the cell, or 10.4 a nm²", "face": "NiSi₂(111)", "about": "Part of a network of reactions for the thermal atomic layer deposition of NiSi2 on itself. The slab was cut from the crystal at rev-vdW-DF2's lattice (a = 5.437 Å), and is 10.9 Å thick, with its lowest 50% of atoms held and Si outermost. In rev-vdW-DF2 it had the lowest surface energy of 18 endings of 9 low-index faces that aren't polar, each in its smallest cell, at chemical potentials midway between those of the film's equilibria with its two neighbouring solids. In rev-vdW-DF2's tests of this slab with Cl, CO and an adatom, a finer k-mesh than the energies' moved an energy of adsorption by up to 0.02 eV (2.5%), a wider cell (where the site was the same) by 0.009 eV (1.1%), and more held layers by 0.01 eV (1.2%), where the percentages are of those energies' mean size.", "method": "Plane-wave PAW DFT in our DFT code. rev-vdW-DF2 made the structures and vibrations, from starts that learned potentials proposed, and r²SCAN+rVV10, optB88-vdW and RPBE are single points on those structures. optB88-vdW is close kin to rev-vdW-DF2, so their agreement shows little. RPBE has no dispersion, so it binds large fragments too weakly, to the slab and to each other. A star marks what is adsorbed. Energies are electronic, with no zero-point energy unless they say so. PET-MAD ran with D3 dispersion. The slab is Ni36Si72, with its lowest 54 atoms held, in a cell of 1.15 nm² by 30 Å, with a dipole correction. Its k-mesh is 2×2 shifted for structures and 3×3 shifted for energies, which are extrapolated from a Gaussian smearing of 0.2 eV. Each energy had a search for lower electronic states. rev-vdW-DF2's also tested for a magnet, and the other methods have spin only where it found one. In a bond or a structure the slab's atoms are marked (s) and the layer's (l), and z is from the slab's highest atom under the layer alone. Atoms count as bonded within 1.22 times the sum of their covalent radii plus 0.1 Å, and hollows of different stacking aren't told apart. Wavenumbers are with the slab held still, so by the reduced mass the stretch of a bond to one of its atoms is too low, by up to about half where that atom is much the lighter. The layer is held still too, so the stretch of a heavy atom's bond to one of its light atoms can be several times too low. The layer serves as the surface. Its atoms stay near their places in the lowest arrangement found in which all touch the slab, and none of the slab's moves by over about 1.8 Å. Each energy is taken against that layer alone. Whatever the equation names is added to the whole layer. Whether such a layer would form, or last at a process's temperature, isn't tested here.", "the_layer_alone_in_rev-vdW-DF2": {"copies_by_their_bonds": {"Si to 1 Si": 6, "Si to 1 Ni and 3 Si": 3, "Si to 1 Ni and 1 Si": 3}, "contacts_of_bonding_length_between_copies": {"Si–Si": 15}}, "known_errors": ["Against 9 binding energies of H, O and small molecules on Ru, Rh and Ir, derived from measurements, the mean absolute error was 0.33 eV (29% of the mean size) in rev-vdW-DF2, 0.49 (43%) in r²SCAN+rVV10, 0.33 (29%) in optB88-vdW and 0.29 (25%) in RPBE. In rev-vdW-DF2, all of them were too strong. RPBE's error is mostly that of NH₃ and two alkanes, which it binds too weakly or not at all. In rev-vdW-DF2, 7 differences between them of over 0.2 eV (0.61 on average) were 25% off, and 100% had the right sign. So rev-vdW-DF2 missed our pass mark (0.2 eV and 25%, with differences under 50% off and 85% right in sign). Trends between faces are barely tested. No measured case had a halogen, a precursor or a large ligand, or was on Mo or a compound.", "In all 26 whole reactions that were checked against tabulated enthalpies (of metal halides, carbonyls and RuO₄), all four methods put the way from the gaseous precursor to the film too far uphill, by a mean 1.6 to 1.9 eV a molecule (47% to 57% of the mean size). Their spread doesn't show this error, and how it's shared among the steps is unknown.", "That check is of clean faces. Among spectators only two values were checked, water's binding among O on Ru and CO's barrier to burning among O on Rh (with 0.44 of a layer, against the measured 0.5), and the mean absolute error was 0.18 eV (20% of the mean size) in rev-vdW-DF2, 0.33 (37%) in r²SCAN+rVV10, 0.18 (21%) in optB88-vdW and 0.27 (30%) in RPBE. These are too few for a pass.", "A lower arrangement may exist. A fragment that is no step's reactant has seldom had such a start.", "Of 161 random states and tops on covered faces, a search twice as long from another seed found one lower by over 0.1 eV for 29 (18%), by 1.12 eV at most, and only a higher one for 25. It found one for 1 of the 2 that had none.", "In 14 random cases with no spin in the narrower cells, VASP's r²SCAN+rVV10 gave the saddles' heights over their two ends within 0.008 eV of this program's on average (1.0% of their mean size), and 0.04 eV at worst."], "search": "The learned potential PET-MAD relaxed 112 starts, and then 64 changes to the lowest. Another learned potential relaxed the lowest again, with more starts. DFT relaxed 4 of the proposed structures.", "reaction": "Ni(solid) + CH4(g) + H2O(g) → Ni(CO)* + 3 H2(g)", "its_energy_eV": {"covered": {"rev-vdW-DF2": 1.2, "r²SCAN+rVV10": 1.63, "optB88-vdW": 1.1, "RPBE": 1.55, "range": "0.53 eV, 39% of their mean size (0.53 eV without RPBE)", "signs": "agree"}, "clean": {"rev-vdW-DF2": 0.94, "r²SCAN+rVV10": 1.13, "optB88-vdW": 0.89, "RPBE": 1.07}}, "rise_from_the_clean_face_eV": {"rev-vdW-DF2": 0.27, "r²SCAN+rVV10": 0.49, "optB88-vdW": 0.2, "RPBE": 0.48, "range": "0.29 eV, 81% of their mean size (0.29 eV without RPBE)", "signs": "agree"}, "in_rev-vdW-DF2": {"bonded": "Ni to 1 Ni and 4 Si", "bonded_on_the_clean_face": "Ni to 3 Ni and 4 Si", "bonds_to_the_slab_Å": {"Ni1–Si(l)": [2.38], "Ni1–Ni(s)": [2.42], "Ni1–Si(s)": [2.42, 2.52, 2.56]}, "own_bonds_Å": {"Ni1–C2": 1.76, "C2–O3": 1.16}, "bader_charge_e": -0.2, "bader_charges_e": {"Ni1": 0.02, "C2": 0.89, "O3": -1.12}, "work_function_eV": {"the_layer_alone": 4.8, "with_it": 4.88}, "wavenumbers_cm-1": "34 78 109 140 167 375 409 500 1985", "structure_Å": "Ni1 0.00 0.00 1.46; C2 -0.06 -0.73 3.07; O3 -0.10 -1.13 4.15; Ni(s) 0.03 -0.31 -0.93; Si(s) -1.84 -1.20 0.23; Si(s) 1.89 -1.20 0.22; Si(s) 0.02 1.88 -0.07; Si(l) 0.03 2.23 2.31"}, "run_times": ["a search for a fragment's layers with the learned potential PET-MAD (129 atoms): 3,088 s on 16 vCPUs (AMD EPYC).", "anneals by molecular dynamics, and relaxations with a learned potential, and not DFT (120 atoms): 154 s on one shared H100.", "relaxations with a learned potential, and not DFT, 2 runs (120 to 123 atoms): 1 to 28 s each on one shared H100.", "rev-vdW-DF2 relaxation of a slab in our DFT code, 9 runs (120 to 123 atoms): 58 to 585 s each on 16 vCPUs (AMD EPYC, Intel Xeon).", "rev-vdW-DF2 single point on a slab in our DFT code, with a search for lower electronic states, 4 runs (120 to 123 atoms): 41 to 876 s each on 16 vCPUs (AMD EPYC, Intel Xeon).", "a search for a fragment's poses with the learned potential PET-MAD (123 atoms): 1,248 s on 16 vCPUs (Intel Xeon).", "r²SCAN+rVV10 single point on a slab in our DFT code, with a search for lower electronic states, 2 runs (120 to 123 atoms): 241 to 253 s each on 16 vCPUs (AMD EPYC).", "optB88-vdW single point on a slab in our DFT code, with a search for lower electronic states, 2 runs (120 to 123 atoms): 60 to 63 s each on 16 vCPUs (AMD EPYC).", "RPBE single point on a slab in our DFT code, with a search for lower electronic states, 2 runs (120 to 123 atoms): 79 to 108 s each on 16 vCPUs (Intel Xeon).", "rev-vdW-DF2 force constants of an adsorbate by finite differences in our DFT code (123 atoms): 296 s on 16 vCPUs (AMD EPYC)."]}